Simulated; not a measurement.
{"formula": "GaP", "space_group": "F-43m", "property": "a dopant's or impurity's charge states, levels and formation energy", "of": {"defect": "interstitial F"}, "series": ["Guests between the atoms in GaP (F-43m)", "F between the atoms in different crystals"], "results": {"r²SCAN": {"method": {"name": "r²SCAN supercell at one k-point, searched from several starting structures in PBEsol, corrected for its size, and set against HSE06's band edges, with the energies of the states that are stable or nearly so from a larger supercell of 128 atoms", "program": "VASP 6.6.1 for the supercells and the alignment of the band edges, and our DFT code for the host's permittivities, gap in HSE06 and competing phases, with our own scripts for the search, the relaxations and the size correction", "known_error": "As it's run here, against 10 measured levels of interstitials (all in Si or Ge), this method was 0.08 eV off on average, or 7% of the gap (18% at worst), where guessing mid-gap is 27% off. Any that it didn't find in the gap (2) count as at its edge. That passed our mark. The tests of the method as it's run here weren't blind: the calculation, and our rules for which values count, were refined after results on those cases had been seen, though nothing was fitted to them. Formation energies were checked only for 8 interstitial 3d metals in Si, and were 0.43 eV (16%) from measured ones on average, and mostly too low.", "formation_energies": "They are VASP's, all raised by 0.03 eV, which is our DFT code's difference from it on single points at a charge of −1, each with its own elements. That is because VASP's PAW files here are lighter."}, "values": {"host_band_gap_in_HSE06_eV": 2.26, "stable_charges": [1, -1], "transition_levels": [{"charges": "+1/-1", "above_valence_band_eV": 0.5, "below_conduction_band_eV": 1.76}], "formation_energy_with_fermi_level_at_valence_band_top_eV": {"+1": 1.64, "-1": 2.65}, "formation_energy_with_fermi_level_in_mid_gap_eV": 1.52, "growth_for_these_energies": {"favours_the_defect": "most", "chemical_potentials_from_elements_at_0_K_eV": {"F": -3.53}, "in_equilibrium_with": ["elemental P", "solid GaF₃ from the Materials Project"]}}, "bader_charges": {"method": "Bader's partition of r²SCAN's density in our DFT code, on VASP's structures and spins, in units of e. They are usually much smaller than formal charges.", "by_the_cell's_charge": {"+1": {"guest": -0.83, "nearest_neighbours": [{"element": "Ga", "count": 1, "mean_charge": 1.06, "in_the_perfect_crystal": 0.92}, {"element": "P", "count": 1, "mean_charge": -0.01, "in_the_perfect_crystal": -0.92}]}, "−1": {"guest": -0.84, "nearest_neighbours": [{"element": "Ga", "count": 4, "mean_charge": 1.04, "in_the_perfect_crystal": 0.92}]}}}, "second_code": {"method": "Our DFT code repeated the stable states in r²SCAN as single points on VASP's structures and spins, with its own PAW files and its own energies of the elements. It then searched each for a lower electronic state, with the spin free and the atoms held. The structures, the band edges, any change in a larger supercell and any hydrogen-like estimate are taken from the first calculation, so those aren't checked.", "levels_above_valence_band": {"(+1/−1)": {"VASP_eV": 0.5, "dft_eV": 0.51, "difference_as_percent_of_the_gap": 0.4}}, "formation_energy_from_the_elements_in_mid_gap": {"VASP_eV": -2.04, "dft_eV": -2.01, "difference_as_percent": 1.3}, "search_by_charge": {"+1": "It found no state more than 0.05 eV lower.", "−1": "It found no state more than 0.05 eV lower."}}}, "HSE06": {"method": {"name": "HSE06 supercell at one k-point, with the atoms relaxed from where r²SCAN left them after a search in PBEsol, and corrected for its size, with r²SCAN's changes of energy in a larger supercell of 128 atoms", "program": "Our DFT code, after the semilocal runs in VASP 6.6.1, with our own scripts for the search, the relaxations and the size correction", "known_error": "As it's run here, against 9 measured levels of interstitials (all in Si or Ge), this method was 0.13 eV off on average, or 12% of the gap (28% at worst), where guessing mid-gap is 26% off. Any that it didn't find in the gap (2) count as at its edge. That missed our pass mark, since it lacked over a fifth of the levels. It gave no value for 1 more. The tests of the method as it's run here weren't blind: the calculation, and our rules for which values count, were refined after results on those cases had been seen, though nothing was fitted to them."}, "values": {"host_band_gap_eV": 2.26, "stable_charges": [1, -1], "transition_levels": [{"charges": "+1/-1", "above_valence_band_eV": 0.58, "below_conduction_band_eV": 1.68}]}}, "DD-RSH-CAM": {"method": {"name": "DD-RSH-CAM supercell at one k-point, with the atoms relaxed from where r²SCAN left them after a search in PBEsol, and corrected for its size, with r²SCAN's changes of energy in a larger supercell of 128 atoms", "program": "Our DFT code, after the semilocal runs in VASP 6.6.1, with our own scripts for the search, the relaxations and the size correction", "known_error": "As it's run here, against 9 measured levels of interstitials (all in Si or Ge), this method was 0.23 eV off on average, or 20% of the gap (54% at worst), and mostly too high, where guessing mid-gap is 26% off. Any that it didn't find in the gap (2) count as at its edge. That missed our pass mark, since it lacked over a fifth of the levels. It gave no value for 1 more. The tests of the method as it's run here weren't blind: the calculation, and our rules for which values count, were refined after results on those cases had been seen, though nothing was fitted to them."}, "values": {"host_band_gap_eV": 2.31, "stable_charges": [1, -1], "transition_levels": [{"charges": "+1/-1", "above_valence_band_eV": 0.62, "below_conduction_band_eV": 1.69}]}}}, "agreement": "The functionals r²SCAN, HSE06 and DD-RSH-CAM agree that this defect can turn positive (a donor level) or negative (an acceptor level), and that it is stable at a charge of +1 and −1. A level counts here however deep it is, and needn't dope the crystal. The one level that can be compared is (+1/−1): r²SCAN, HSE06 and DD-RSH-CAM put it 22%, 26% and 27% of the way up their gaps, and differ by 5% of the gap. These results aren't independent: the hybrids start from r²SCAN's structures and spins, or from each other's, and try no other charge, and r²SCAN takes HSE06's band edges.", "formation_energy_from_the_elements_in_mid_gap": {"about": "The guest comes from its element at 0 K, and any atom that it replaces returns to its own, so no compound limits their chemical potentials. The Fermi level is in the middle of HSE06's gap, and each method has its own lowest charge there. The elements have r²SCAN's structures and magnetic orders in each method, but for weak moments and moves worth under 0.05 eV, and any change that r²SCAN found in a larger supercell is added in each. Unless it's noted otherwise, the r²SCAN and rev-vdW-DF2 values are VASP's, shifted by our DFT code's difference from it on single points in r²SCAN. The HSE06 value comes from the same code and supercells as its levels, with no dispersion forces. The rev-vdW-DF2 value comes from single points in VASP on r²SCAN's structures and spins, at each charge within 0.5 eV of the lowest in r²SCAN. HSE06's and rev-vdW-DF2's formation energies haven't been checked against measurements.", "r²SCAN": {"program": "VASP, shifted towards our DFT code", "charge": -1, "energy_eV": -2.01}, "HSE06": {"program": "our DFT code", "charge": -1, "energy_eV": -1.74, "by_charge_with_fermi_level_at_valence_band_top_eV": {"+1": -1.77, "−1": -0.61}}, "rev-vdW-DF2": {"program": "VASP, shifted towards our DFT code", "charge": -1, "energy_eV": -2.05}, "agreement": {"on_the_sign": "they agree", "spread_eV": 0.31, "spread_as_percent_of_the_mean_size": 16}}, "explaining_quantities": {"about": "These are for the first supercell, and the charges that came out stable, except those whose energy is only an estimate. Each functional relaxes from the last one's structure, and stops once it's predicted to gain under 8 meV more (16 in r²SCAN, after its first step), so distances may be a few hundredths of an Å off its own minimum, or still the last one's. One k-point can split bonds that should be equal, by as much as 6% for a soft centre in a narrow gap, and so a splitting of that size doesn't show a real distortion. A guest's move off its site may be false too. Orbitals are Kohn–Sham ones at the supercell's one k-point, which misses the band edges, and count from that functional's own valence-band top with no correction for the cell's charge, so they aren't transition levels. The nearest atoms needn't all be bonded.", "host_band_edges_on_r²SCAN's_structure_with_the_mean_potentials_aligned": {"r²SCAN": {"valence_band_top_eV": 0.0, "conduction_band_bottom_eV": 1.85}, "HSE06": {"valence_band_top_eV": -0.25, "conduction_band_bottom_eV": 2.01}}, "host_static_permittivity_in_r²SCAN_principal_values": [11.4, 11.4, 11.4], "r²SCAN": {"moments_and_shares": "within VASP's atomic spheres", "by_charge": {"+1": {"nearest_atoms_Å": {"P": [1.74, 2.8], "Ga": [1.98, 2.9]}, "largest_move_of_a_host_atom_Å": 0.61, "the_cell's_moment_μB": 0, "highest_filled_orbital": {"eV": -0.26, "percent_on_the_guest": 0}, "lowest_empty_orbital": {"eV": 1.86, "percent_on_the_guest": 12}}, "-1": {"no_atom_moved_in_this_functional": true, "nearest_atoms_Å": {"Ga": [2.21, 2.23, 2.29, 2.31]}, "largest_move_of_a_host_atom_Å": 0.14, "the_cell's_moment_μB": 0, "highest_filled_orbital": {"eV": -0.05, "percent_on_the_guest": 0}, "lowest_empty_orbital": {"eV": 2.31, "percent_on_the_guest": 0}}}}, "HSE06": {"moments_and_shares": "Hirshfeld's and Voronoi's, in our DFT code", "by_charge": {"+1": {"nearest_atoms_Å": {"P": [1.69, 2.84], "Ga": [1.97, 2.93]}, "largest_move_of_a_host_atom_Å": 0.62, "the_cell's_moment_μB": 0, "highest_filled_orbital": {"eV": -0.33, "percent_on_the_guest": 0}, "lowest_empty_orbital": {"eV": 2.49, "percent_on_the_guest": 8}}, "-1": {"nearest_atoms_Å": {"Ga": [2.21, 2.24, 2.3, 2.32]}, "largest_move_of_a_host_atom_Å": 0.13, "the_cell's_moment_μB": 0, "highest_filled_orbital": {"eV": -0.13, "percent_on_the_guest": 0}, "lowest_empty_orbital": {"eV": 2.74, "percent_on_the_guest": 0}}}}, "DD-RSH-CAM": {"moments_and_shares": "Hirshfeld's and Voronoi's, in our DFT code", "by_charge": {"+1": {"nearest_atoms_Å": {"P": [1.67, 2.85], "Ga": [1.94, 2.93]}, "largest_move_of_a_host_atom_Å": 0.59, "the_cell's_moment_μB": 0, "highest_filled_orbital": {"eV": -0.32, "percent_on_the_guest": 0}, "lowest_empty_orbital": {"eV": 2.62, "percent_on_the_guest": 7}}, "-1": {"no_atom_moved_in_this_functional": true, "nearest_atoms_Å": {"Ga": [2.21, 2.23, 2.29, 2.31]}, "largest_move_of_a_host_atom_Å": 0.14, "the_cell's_moment_μB": 0, "highest_filled_orbital": {"eV": -0.11, "percent_on_the_guest": 0}, "lowest_empty_orbital": {"eV": 2.81, "percent_on_the_guest": 0}}}}}, "structure": {"host": {"relaxed_in": "r²SCAN", "relaxed_by": "our DFT code", "cell": {"a": 5.452}, "sites": [["Ga", "4a", 0, 0, 0], ["P", "4c", 0.25, 0.25, 0.25]], "starting_structure": "a measured one from the Crystallography Open Database"}, "defect_in_r²SCAN": {"supercell_vectors_Å": [[-8.178, 0.0, 8.178], [0.0, 8.178, 8.178], [-8.178, 8.178, 0.0]], "the_16_nearest_atoms_from_the_guest_by_charge_Å": {"+1": [["P", -1.22, -0.36, 1.19], ["Ga", 0.81, 1.6, -0.85], ["P", 1.96, -0.05, -2.0], ["Ga", 0.41, -1.55, 2.42], ["Ga", -2.45, -1.54, -0.45], ["P", 1.83, 2.66, 0.91], ["P", -0.95, 2.66, -1.86], ["P", 1.76, -2.75, 0.89], ["P", -0.93, -2.75, -1.8], ["Ga", 3.16, -1.41, -0.47], ["Ga", 0.43, -1.41, -3.2], ["Ga", -2.3, 1.43, 2.26], ["P", 1.77, -0.08, 3.63], ["Ga", 3.16, 1.25, 2.26], ["P", -3.67, -0.08, -1.81], ["Ga", -2.3, 1.25, -3.2]], "-1": [["Ga", -1.28, 1.26, -1.29], ["Ga", 1.3, 1.28, 1.29], ["Ga", -1.32, -1.34, 1.31], ["Ga", 1.33, -1.35, -1.33], ["P", 0.0, 2.78, 0.0], ["P", 0.0, -0.03, 2.79], ["P", -2.79, -0.03, 0.0], ["P", 2.79, -0.03, -0.01], ["P", 0.01, -0.03, -2.8], ["P", 0.0, -2.81, -0.01], ["Ga", 1.36, 4.09, -1.37], ["Ga", -1.37, 4.09, 1.37], ["Ga", -1.36, 1.34, 4.1], ["Ga", -4.11, 1.34, 1.36], ["Ga", 4.11, 1.34, -1.37], ["Ga", 1.37, 1.34, -4.11]]}}}, "notes": {"on all the methods": ["Charges from +1 to −1 were calculated, in a supercell of 54 atoms whose images lie 11.6 Å apart. There, at one mean-value k-point, away from Γ, VASP relaxed 41 defect structures with PBEsol, and then, with r²SCAN, the best at each charge that the defect held. A relaxation stops, often at its first step in the second functional, once it is predicted to gain under 4 meV more in the first or 8 meV in the second (16 after its first step), and that gain is counted. One that runs out of steps may have up to 50 meV left. The size correction (after Kumagai and Oba) uses a static permittivity of 11.4. Of the structures in PBEsol, 24 began from random places, at charges of +1 and −1, and two of these came to no usable end. Where PBEsol left other forms near the best there, the lowest few were relaxed in r²SCAN too. Last, five in PBEsol began from the best structure of a nearby charge. That stage found no clearly lower state that is counted. Since the first supercell's size can decide between close structures, two more of them, at a charge of +1, were relaxed in r²SCAN in a larger one too. No clearly lower state came of that.", "Only its likeliest places and some random ones were calculated, so a lower one may have been missed.", "A guest that takes a host atom's site, and leaves that atom between the others, can count as this defect too, but the search often misses such forms. The values aren't compared with those of the two as separate defects, which may cost less.", "Only the nearest neighbours are listed, so longer bonds may be left out.", "Every value leaves out spin–orbit coupling, which in r²SCAN narrows the host's gap by 0.03 eV (1%).", "The host was relaxed with its symmetry kept. On a coarser k-mesh that both codes took, VASP's gap with the supercell's PAW files differs from our DFT code's in HSE06 by +0.000 eV (+0.0%), and in DD-RSH-CAM by +0.011 eV (+0.5%).", "DD-RSH-CAM's share of exact exchange comes from the electronic permittivity in r²SCAN, and wasn't made self-consistent. Fitted to the screening in the random-phase approximation on r²SCAN's bands, its inverse range is 1.25 Å⁻¹.", "The search can still miss a lower structure. In 91 settled defects of a random sample, twelve further random starting structures at each charge that they held lowered the least energy at some Fermi level by over 0.1 eV in 11, in r²SCAN's first supercell. The median of those falls was 0.4 eV (17% of the gap), and the largest 1.9 eV. Counting unstable charges too, 27 of 424 states fell by over 0.1 eV. This record's values include no such further random structures.", "To scale any error here, 0.1 eV is 4.4% of this crystal's gap in HSE06. The tests and other runs of ours that the methods' notes cite mostly used earlier builds of the programs."], "on r²SCAN": ["Aligned by the mean electrostatic potential, HSE06's valence-band top lies 0.25 eV below r²SCAN's, and its conduction-band bottom 0.16 eV above r²SCAN's, whose gap is 1.85 eV with the supercell's settings. Unless it is said below, a deep level stays put while those edges move, so its depth changes by that edge's shift.", "With r²SCAN, VASP also relaxed the states that are stable or nearly so in a larger supercell, of 128 atoms whose images lie 15.4 Å apart, and corrected them likewise. That changed their energies by +0.14 eV at +1, +0.02 eV at 0 and −0.02 eV at −1. The results include those changes, while the structures are the first cell's. Any other charge takes the change of the nearest one that was repeated. Counting from the valence-band top, the first cell alone gave (+1/−1) at 0.59 eV.", "The level (+1/−1) takes more than one electron at once (negative U), and there the charge 0 lies 0.44 eV higher by a hydrogen-like estimate.", "At a charge of −1, it has 4 Ga at 2.21 to 2.31 Å. At a charge of +1, it has 1 P at 1.74 Å and 1 Ga at 1.98 Å.", "From its element at 0 K, whatever else that would form, it costs 3.53 eV less.", "F₂ is taken as no richer than at 1000 K and 1 bar, and all else is at 0 K.", "The chemical potentials rest on energies at 0 K in r²SCAN, by our DFT code, of the elements, the host and any competing phases, each relaxed within its symmetry and searched for lower magnetic states in small cells. Those phases were picked from lists of known and predicted crystals by earlier calculations and learned potentials' estimates, so one may have been missed. Unmeasured cells that seem to be only the host with a little of the guest weren't counted."], "on HSE06": ["Our DFT code then relaxed the perfect cell and three of the defect's structures in HSE06, on the same lattice. The perfect cell's atoms hardly moved. The valence-band top is the perfect cell's highest level, moved by HSE06's step from its k-point to the true top, and the gap of 2.3 eV is HSE06's by our DFT code.", "At each structure's end our DFT code searched for a lower electronic state, with the net spin free. The atoms were held in that search, so it can miss a state that is lower only once they have moved. For the states that count it found none more than 0.03 eV lower.", "With r²SCAN, VASP also relaxed the states that are stable or nearly so in a larger supercell, of 128 atoms whose images lie 15.4 Å apart, and corrected them likewise. That changed their energies by +0.14 eV at +1, +0.02 eV at 0 and −0.02 eV at −1. HSE06 wasn't run in that cell, and its energies at those charges are given the same changes. Any other charge takes the change of the nearest one that was repeated.", "As the Fermi level rises through the gap, the defect's charge goes from +1 to −1. (+1/−1) lies 0.58 eV above the valence-band top and 1.68 eV below the conduction-band bottom. It takes more than one electron at once (negative U), and there the charge 0 lies 0.52 eV higher by a hydrogen-like estimate.", "Counting from the valence-band top, the study from r²SCAN's energies, in the same gap, has (+1/−1) at 0.50 eV.", "At a charge of −1, it has 4 Ga at 2.21 to 2.32 Å. At a charge of +1, it has 1 P at 1.69 Å and 1 Ga at 1.97 Å.", "The defect's own relaxation in HSE06 gained 0.03 eV at +1, 0.02 eV at 0 and 0.00 eV at −1."], "on DD-RSH-CAM": ["Our DFT code then relaxed the perfect cell and three of the defect's structures in DD-RSH-CAM, on the same lattice. The perfect cell's atoms hardly moved. The valence-band top is the perfect cell's highest level, moved by DD-RSH-CAM's step from its k-point to the true top, and the gap of 2.3 eV is DD-RSH-CAM's by our DFT code. DD-RSH-CAM's share of exact exchange falls from 100% at short range to 11% at long range, which is the inverse of the crystal's electronic permittivity, and is half way between at 0.4 Å.", "At each structure's end our DFT code searched for a lower electronic state, with the net spin free. The atoms were held in that search, so it can miss a state that is lower only once they have moved. For the states that count it found none more than 0.03 eV lower.", "With r²SCAN, VASP also relaxed the states that are stable or nearly so in a larger supercell, of 128 atoms whose images lie 15.4 Å apart, and corrected them likewise. That changed their energies by +0.14 eV at +1, +0.02 eV at 0 and −0.02 eV at −1. DD-RSH-CAM wasn't run in that cell, and its energies at those charges are given the same changes. Any other charge takes the change of the nearest one that was repeated.", "As the Fermi level rises through the gap, the defect's charge goes from +1 to −1. (+1/−1) lies 0.62 eV above the valence-band top and 1.69 eV below the conduction-band bottom. It takes more than one electron at once (negative U), and there the charge 0 lies 0.56 eV higher by a hydrogen-like estimate.", "Counting from the valence-band top, the study from r²SCAN's energies, in HSE06's gap of 2.3 eV, has (+1/−1) at 0.50 eV. That puts (+1/−1) 1.76 eV below HSE06's conduction-band bottom.", "At a charge of −1, it has 4 Ga at 2.21 to 2.31 Å. At a charge of +1, it has 1 P at 1.67 Å and 1 Ga at 1.94 Å.", "The defect's own relaxation in DD-RSH-CAM gained 0.07 eV at +1, 0.04 eV at 0 and 0.00 eV at −1."]}, "run_times": ["HSE06 single point, with a search for lower states, in our DFT code (54 atoms): 18 s on one H100.", "HSE06 relaxation, with a search for lower states, in our DFT code (54 atoms): 11 s on one H100.", "HSE06 band edges of the host in our DFT code (2 atoms): 9 s on 16 vCPUs (AMD EPYC).", "HSE06 relaxation, with a search for lower states, in our DFT code, 3 runs (55 atoms): 643 to 783 s each on 8 vCPUs (AMD EPYC, Intel Xeon).", "DD-RSH-CAM single point, with a search for lower states, in our DFT code (54 atoms): 18 s on one H100.", "DD-RSH-CAM relaxation, with a search for lower states, in our DFT code (54 atoms): 13 s on one H200.", "DD-RSH-CAM band edges of the host in our DFT code (2 atoms): 12 s on 16 vCPUs (AMD EPYC).", "DD-RSH-CAM relaxation, with a search for lower states, in our DFT code, 3 runs (55 atoms): 451 to 1,466 s each on 8 vCPUs (AMD EPYC, Intel Xeon).", "HSE06 single point of a reference in our DFT code (2 atoms): 5 s on 8 vCPUs (AMD EPYC).", "r²SCAN single point, with a search for lower states, in our DFT code, 3 runs (54 to 55 atoms): 86 to 149 s each on 8 vCPUs (Intel Xeon).", "r²SCAN single point of a reference in our DFT code (2 atoms): 5 s on 8 vCPUs (AMD EPYC)."]}